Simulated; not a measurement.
{"formula": "CaFe4Sn6", "space_group": "Fmm2", "property": "Mössbauer parameters", "of": {"nucleus": "119Sn"}, "method": {"name": "r²SCAN", "program": "dft", "known_error": "In our tests its isomer shifts missed 27 measured ones by 0.12 mm/s on average, and its splittings were typically a quarter off, and too large for tin(II)."}, "notes": ["The parameters are for atoms at rest. Velocities are for the γ ray of 23.87 keV. The splitting has the sign of eQVzz, for the excited level's tabulated quadrupole moment Q of −132 mb (Stone, IAEA, INDC(NDS)-0833, 2021). A site's number counts its element's sites in the structure's order.", "The hyperfine field rests on the calculated magnetic order, leaves out its orbital and dipolar parts, and isn't given as a value. At Sb in Pd₂MnSb it was 15% too large (Phys. Rev. C 13, OSTI 7362589).", "The isomer shift is against CaSnO₃ or SnO₂, from the density at the nucleus by a straight line that is fitted to the measured shifts of 27 sites. How well it ranks similar crystals hasn't been tested.", "Spin–orbit coupling is left out, which can move the gradients at and beside Sn. In our tests it moved some heavy elements' by next to nothing, and Bi's in Bi₂Se₃ by over half.", "The gradients are those of the magnetic state, whose order, uneven filling of the orbitals or slight distortion can give a site a gradient or an asymmetry that the structure's symmetry forbids.", "The remaining notes are on the crystal's structure and ground state.", "r²SCAN puts the magnetic metals Cr, Fe and Co too low in energy beside many of their compounds, so one that has been made can seem unstable, most of all where that element is among its competing phases. r²SCAN puts grey tin, the reference for Sn, about 0.1 eV per atom too far below white tin, the metal (against the real difference in Mehl et al., arXiv:2010.07168). So a metal's formation energy can be about 0.1 eV too high for each Sn atom, as our fit to measured intermetallics also finds, with a wide scatter. That changes its energy above the hull only where elemental Sn is a competing phase.", "r²SCAN can give a metal moments that are too large, or that the real one lacks, and can choose the wrong order."], "caution": "The crystal's structure or ground state is in some doubt; see the notes after the results.", "structure": {"cell": {"a": 9.508, "b": 9.858, "c": 9.585}, "sites": [["Ca", "4a", 0, 0, 0], ["Fe", "8c", 0, 0.1545, 0.4429], ["Fe", "8d", 0.1482, 0, 0.5821], ["Sn", "8b", 0.25, 0.25, 0.0093], ["Sn", "8c", 0, 0.1954, 0.7233], ["Sn", "8d", 0.1821, 0, 0.2967]], "relaxed_in": "r²SCAN", "starting_structure": "a calculated one from the Alexandria database"}, "values": {"sites": {"Sn1": {"isomer_shift_mm_per_s": 2.03, "quadrupole_splitting_mm_per_s": -1.67, "Vzz_1e21_V_per_m2": 19.2, "asymmetry": 0.56, "Vzz_axis": "along c", "contact_hyperfine_field_T": null}, "Sn2": {"isomer_shift_mm_per_s": 2.12, "quadrupole_splitting_mm_per_s": 1.66, "Vzz_1e21_V_per_m2": -19.6, "asymmetry": 0.35, "Vzz_axis": "towards a neighbouring Fe", "contact_hyperfine_field_T": null}, "Sn3": {"isomer_shift_mm_per_s": 2.18, "quadrupole_splitting_mm_per_s": 1.91, "Vzz_1e21_V_per_m2": -22.9, "asymmetry": 0.19, "Vzz_axis": "towards a neighbouring Fe", "contact_hyperfine_field_T": null}}, "mean_isomer_shift_mm_per_s": 2.11}, "ground_state": {"method": "r²SCAN", "program": "dft", "energy_above_hull_meV_per_atom": 156, "magnetic_order": "antiferromagnetic", "kind_of_order_is_decided_in_this_method": false}, "notes_on_the_results": {"notes": ["At Sn1 the calculation gives a contact hyperfine field of zero.", "At Sn2 the calculation gives a contact hyperfine field of size 37.1 T.", "At Sn3 the calculation gives a contact hyperfine field of size 4.7 T.", "By Löwdin's projections, Sn1's valence shell holds 1.50 s and 2.82 p electrons, of which the p orbital along the axis of Vzz holds 0.77 electrons, and the two across it 1.02 each on average; Sn2's valence shell holds 1.53 s and 2.81 p electrons, of which the p orbital along the axis of Vzz holds 1.08 electrons, and the two across it 0.87 each on average; Sn3's valence shell holds 1.56 s and 2.76 p electrons, of which the p orbital along the axis of Vzz holds 1.10 electrons, and the two across it 0.83 each on average. These counts move charge from anions to cations, so they compare only between sites with like neighbours, and to about 0.03 electron. In our tests such counts followed large changes of a gradient, but not always those of about 10%. In a few test crystals an s electron was worth about +3.6 mm/s of shift, and a p electron −0.4.", "The remaining notes are on the crystal's structure and ground state.", "The crystal's relaxation began in space group Cm with 11 atoms in the primitive cell, and ended within 0.03 Å of the higher symmetry of space group Fmm2.", "The magnetic order is undecided, since the lowest states are too close to rank with confidence.", "Against the structure on which the magnetic orders were first compared, the lowest one's relaxation strains the crystal by up to 2.8% and shifts atoms by up to 0.08 Å."]}, "run_times": {"this_property": ["r²SCAN single point with electric field gradients, 2 runs (22 atoms, spin-polarised): 81 s (192 k-points) and 6.8 min (440 k-points) on 16 vCPUs.", "r²SCAN single point (22 atoms, 192 k-points, spin-polarised): 3.9 min on 16 vCPUs (Intel Xeon).", "Together these used 3.2 vCPU-hours."]}}